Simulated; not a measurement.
{"formula": "RbY(TeO3)2", "space_group": "Pnma", "property": "relaxed structure and ground state", "method": {"name": "RPBE", "program": "dft", "in_general": "The crystal is relaxed with density functional theory in a plane-wave PAW code, using RPBE, a GGA functional, with spin. DFT starts from a learned potential's guess (PET-MAD or PET-OMat) where that lies near the starting structure, and from the starting structure too where the guess goes far. A few collinear magnetic orders are tried wherever a moment survives, and the relaxation keeps the starting symmetry unless such an order lowers it. All this is at 0 K, for perfectly ordered crystals, without zero-point energy, spin–orbit coupling, a Hubbard U or long-range dispersion forces."}, "structure": {"cell": {"a": 14.693, "b": 6.137, "c": 9.441}, "sites": [["Rb", "4c", 0.1213, 0.25, -0.0103], ["Y", "4c", 0.3922, 0.25, 0.8067], ["Te", "4c", 0.2009, 0.25, 0.514], ["Te", "4c", 0.4394, 0.25, 0.2107], ["O", "4c", 0.3215, 0.25, 0.5868], ["O", "4c", 0.4671, 0.25, 0.0166], ["O", "8d", -0.0105, 0.5141, 0.7787], ["O", "8d", 0.2092, 0.0098, 0.3887]], "relaxed_in": "RPBE", "starting_structure": "a measured one from the Crystallography Open Database", "before_relaxation": {"space_group": "Pnma", "cell": {"a": 13.728, "b": 6.041, "c": 8.632}, "sites": [["Rb", "4c", 0.1349, 0.25, 0.0065], ["Y", "4c", 0.4079, 0.25, 0.7876], ["Te", "4c", 0.1952, 0.25, 0.5048], ["Te", "4c", 0.4224, 0.25, 0.2177], ["O", "4c", 0.3275, 0.25, 0.5574], ["O", "4c", 0.4779, 0.25, 0.0215], ["O", "8d", 0.0092, 0.5141, 0.8013], ["O", "8d", 0.1981, 0.0138, 0.3682]]}}, "values": {"volume_Å3_per_atom": 21.28, "density_g_per_cm3": 4.1, "formation_energy_eV_per_atom": -1.76, "band_gap_eV": 3.62, "least_direct_gap_eV": 3.62, "magnetic_order": "none"}, "measured": ["Measured at 298 K: a = 13.728 Å, b = 6.041 Å and c = 8.632 Å (Kim et al., Inorganic Chemistry, 2014; COD 4341955). The relaxed volume is 18.9% larger. In the measured cell, the relaxed fractional coordinates put the farthest atom 0.33 Å from its measured place. One Rb atom's 10 nearest O in the measured crystal lie at a mean of 3.11 Å, and in the relaxed one the same atoms lie at a mean of 3.39 Å. One Y atom's 6 nearest O in the measured crystal lie at a mean of 2.26 Å, and in the relaxed one the same atoms lie at a mean of 2.31 Å. Either the calculation or the measurement may be at fault, since published coordinates are often much less sure than the cell."], "notes_on_the_results": {"notes": ["Relaxed RbY(TeO₃)₂: space group Pnma, 40 atoms in the primitive cell, 21.28 Å³ per atom, 4.10 g/cm³", "Neighbours: Rb has 8 O at 3.09 to 3.31 Å. Y has 6 O (1 at 2.27, 2 at 2.31 and 3 at 2.32 Å) [YO₆ octahedron]. Te1 and Te2 have 3 O at 1.88 to 1.90 Å [TeO₃ trigonal pyramid]. O1 and O3 have 1 Te at 1.90 Å, 1 Y at 2.31 to 2.32 Å and 2 Rb at 3.09 to 3.31 Å. O2 has 1 Te at 1.88 Å and 1 Y at 2.27 Å. O4 has 1 Te at 1.89 Å, 1 Y at 2.32 Å and 1 Rb at 3.11 Å.", "Formation energy: −1.760 eV per atom, from bcc Rb (space group Im-3m), hcp Y (space group P6_3/mmc), trigonal Te (space group P3_121) and O₂ molecules.", "Magnetism: no moments survive from a start with parallel spins.", "Band gap (RPBE): 3.62 eV, direct, at Γ."]}, "run_times": {"this_calculation": ["The learned potential PET-MAD, first guess at the structure, which DFT may not use (40 atoms): 11 s on 4 vCPUs (Intel Xeon).", "RPBE single point (40 atoms, 12 k-points, spin-polarised): 43 s on 4 vCPUs (Intel Xeon).", "RPBE single point (40 atoms, 48 k-points): 13 s on 16 vCPUs (AMD EPYC).", "RPBE relaxation, 2 runs (40 atoms, 12 k-points): 7 s (2 steps) and 12 s (8 steps) on 16 vCPUs (AMD EPYC).", "RPBE single point with band energies (40 atoms, 12 k-points, bands at 39 k-points): 17 s on 16 vCPUs (AMD EPYC).", "RPBE single point with band energies (40 atoms, 12 k-points, bands at 4 k-points): 36 s on 4 vCPUs (Intel Xeon).", "Together these used 19 vCPU-minutes."]}}